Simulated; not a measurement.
{"formula": "Ba2Ti11O24", "space_group": "P1", "property": "surface energy and band edges", "of": {"face": "(0 1 0)", "terminations": ["O (out of 3 O), with Ba at 0.33 Å beneath it as cut", "Ba, with 2 O (out of 3 O) at 0.22 Å and 2 Ti at 1.19 Å beneath it as cut"]}, "method": {"name": "r²SCAN on a slab", "program": "dft"}, "notes": ["The cut isn't flat, but goes round some atoms.", "The cut breaks 16.1 Ba–O (2.77 to 3.34 Å) and 8.1 Ti–O (1.89 to 2.10 Å) bonds per nm², for the two new faces together.", "The slab's two sides differ, so its energy and stress are their means, and any pair of numbers is in the order of the terminations.", "The slab is bare and stoichiometric. A learned potential (PET-OMat) chose its cut.", "The remaining notes are on the crystal's structure and ground state.", "In a wide-gap oxide of Ti, V, Nb, Ta, Mo or W, the gap in r²SCAN is typically 0 to 15% below the measured edge of absorption, by our tests."], "caution": "Some of these results are doubtful; see the notes after them.", "structure": {"cell": {"a": 7.144, "b": 7.418, "c": 8.898, "alpha": 77.91, "beta": 77.63, "gamma": 84.85}, "sites": [["Ba", "1a", -0.0036, -0.0166, 0.0109], ["Ba", "1a", 0.0157, 0.0104, 0.4391], ["Ti", "1a", 0.2054, 0.5427, 0.7561], ["Ti", "1a", 0.2117, 0.541, 0.4204], ["Ti", "1a", 0.2197, 0.5194, 0.0925], ["Ti", "1a", 0.5, 0.1664, 0.9462], ["Ti", "1a", 0.4989, 0.1859, 0.6048], ["Ti", "1a", 0.5209, 0.1694, 0.2651], ["Ti", "1a", 0.5349, 0.8195, 0.4817], ["Ti", "1a", 0.5348, 0.8181, 0.8375], ["Ti", "1a", 0.8258, 0.4906, 0.3245], ["Ti", "1a", 0.8278, 0.4848, 0.004], ["Ti", "1a", 0.8415, 0.4577, 0.6691], ["O", "1a", 0.0464, 0.641, 0.931], ["O", "1a", 0.0474, 0.6461, 0.603], ["O", "1a", 0.0544, 0.6497, 0.2641], ["O", "1a", 0.3218, 0.3952, 0.5963], ["O", "1a", 0.3264, 0.395, 0.9247], ["O", "1a", 0.3398, 0.4068, 0.2626], ["O", "1a", 0.3632, 0.0905, 0.1489], ["O", "1a", 0.3655, 0.0658, 0.8159], ["O", "1a", 0.3735, 0.0702, 0.4731], ["O", "1a", 0.3507, 0.7287, 0.0121], ["O", "1a", 0.3564, 0.7392, 0.3896], ["O", "1a", 0.3777, 0.7274, 0.6969], ["O", "1a", 0.6486, 0.2859, 0.7236], ["O", "1a", 0.6595, 0.2865, 0.4011], ["O", "1a", 0.6694, 0.2695, 0.0569], ["O", "1a", 0.6514, 0.9482, 0.6178], ["O", "1a", 0.6678, 0.9567, 0.9271], ["O", "1a", 0.6882, 0.9641, 0.2993], ["O", "1a", 0.7062, 0.6075, 0.8319], ["O", "1a", 0.7131, 0.618, 0.4952], ["O", "1a", 0.7141, 0.6061, 0.1613], ["O", "1a", 0.9808, 0.3551, 0.8253], ["O", "1a", 0.9846, 0.3567, 0.1634], ["O", "1a", 0.9841, 0.3625, 0.4936]], "relaxed_in": "r²SCAN", "starting_structure": "a calculated one from the Materials Project", "slab": {"atoms": 111, "thickness_A": 21.7, "surface_cell": {"a": 7.14, "b": 8.9, "gamma": 102.4}}}, "values": {"mean_surface_energy_J_per_m2": null, "ionisation_energy_eV": null, "electron_affinity_eV": null}, "ground_state": {"method": "r²SCAN", "program": "dft", "energy_above_hull_meV_per_atom": 29, "magnetic_order": "none"}, "notes_on_the_results": {"notes": ["As cut, the slab has an electric field inside, from a polar cut or from charge that passes between its sides, and it wasn't relaxed. Another termination of this face needn't have one. Such a field tilts a slab's levels, and makes its energy depend on its thickness. So its figures are unreliable, and none is given as a value."], "on_the_method": {"known_error": "None applies, since it gives no value."}}, "run_times": {"this_property": ["The learned potential PET-OMat, first guess at the structure, which DFT may not use (37 atoms): 13 s on 4 vCPUs (AMD EPYC).", "The learned potential PET-OMat, screening and relaxations of candidate slabs, 8 runs: from 12 s (at most 128 atoms) to 9.4 min (at most 128 atoms, 12 faces) on 16 vCPUs (AMD EPYC), summing to 33 min.", "r²SCAN single point, 19 runs: from 17 s (37 atoms, 30 k-points) to 7.8 min (111 atoms, 56 k-points, cell with vacuum) on 16 vCPUs (AMD EPYC), summing to 54 min.", "r²SCAN single point, 2 runs (222 atoms, 28 k-points, cell with vacuum): 11 to 13 min each on 32 vCPUs (AMD EPYC).", "r²SCAN single point with band energies (37 atoms, 18 k-points, bands at 1 k-point): 12 s on 16 vCPUs (AMD EPYC).", "HSE06 single point with band energies (37 atoms, 18 k-points, bands at 5 k-points): 79 s on 16 vCPUs (AMD EPYC).", "Together these used 37 vCPU-hours.", "These runs were for 8 cuts of its faces together."]}}